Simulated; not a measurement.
{"formula": "Y2Ni2Zn", "space_group": "C2/c", "property": "electric field gradients and quadrupole couplings", "method": {"name": "r²SCAN", "program": "our DFT code", "known_error": "In our tests on 74 crystals, 83 quadrupole couplings of various elements lay typically 10% from the measured ones, and within 25% four times in five, though small ones can be far off."}, "notes": ["The gradients are for atoms at rest. Vzz is the tensor's principal value of largest size. A coupling is the size of eQVzz/h, for the isotope's tabulated quadrupole moment Q (Stone, IAEA, INDC(NDS)-0833, 2021).", "The gradient at Ni is less sure than the known error says. In our repeats of gradients over 0.3 × 10²¹ V/m² that passed our other checks, our DFT code's and VASP's sizes differed by over a quarter at 17 of 48 sites of Ni and 12 of 44 of Ir, against 4% of all others."], "caution": "Some of these results are doubtful; see the notes after them.", "values": {"sites": {"Y": {"Vzz_1e21_V_per_m2": 5.29, "asymmetry": 0.47}, "Ni": {"Vzz_1e21_V_per_m2": 4.16, "asymmetry": 0.21, "isotope": "61Ni", "quadrupole_coupling_size_MHz": 16.3, "highest_NQR_line_MHz": 8.2}, "Zn": {"Vzz_1e21_V_per_m2": -3.67, "asymmetry": 0.28, "Vzz_axis": "towards a neighbouring Ni", "isotope": "67Zn", "quadrupole_coupling_size_MHz": 10.8, "highest_NQR_line_MHz": 3.2}}}, "structure": {"cell": {"a": 9.322, "b": 5.325, "c": 7.655, "beta": 104.87}, "sites": [["Y", "8f", 0.1466, 0.1528, 0.1464], ["Ni", "8f", 0.1392, 0.358, 0.5039], ["Zn", "4e", 0, 0.6464, 0.25]], "relaxed_in": "r²SCAN", "starting_structure": "a calculated one from the Alexandria database"}, "ground_state": {"method": "r²SCAN", "program": "our DFT code", "energy_above_hull_meV_per_atom": 8, "magnetic_order": "none"}, "notes_on_the_results": {"notes": ["At Y and Ni, a coarser mesh of k-points may change the gradient by up to a quarter, or by 0.04 × 10²¹ V/m² where it is small.", "The remaining notes are on the crystal's structure and ground state.", "The crystal lies 8 meV per atom above another structure of this formula, one built by analogy with a form of Tb₂Ni₂Zn, in space group Immm."]}, "run_times": {"this_property": ["Our DFT code, r²SCAN single point with electric field gradients, 2 runs (10 atoms): 17 s (1,008 k-points) and 38 s (2,304 k-points) on 16 vCPUs (AMD EPYC)."]}}